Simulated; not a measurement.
{"formula": "LaGd2Mg3CdIn2", "space_group": "Amm2", "property": "relaxed structure and formation energy", "method": {"name": "r²SCAN", "program": "dft", "known_error": "On alloys and other crystals with few anions or none in our tests, it missed measured formation enthalpies by 0.05 eV per atom and volumes by 1.5% on average. Its competing phases and elements may have used any of our builds. Put on one zero, their energies agreed within 0.13 meV per atom in nine of ten, but about one magnetic run in fifty ended in another state."}, "notes": ["A learned potential took the relaxation's first steps, and DFT finished it. No distortion of lower symmetry was looked for, except any that an order of spins or orbitals brings, so the crystal may be unstable against one.", "The hull is built from a list of measured and predicted phases of these elements, in the same method. Most of those were relaxed by a learned potential and then loosely by DFT, which in a few left the potential's cell as it was.", "The states at the Fermi level are averaged over about 0.1 eV.", "A label such as Mg1 counts that element's sites, in the structure's order.", "Our list of phases has no other structure of this formula, so none was compared.", "r²SCAN can choose the wrong magnetic order in a metal."], "values": {"formation_energy_eV_per_atom": -0.447, "energy_above_hull_meV_per_atom": 0, "cohesive_energy_eV_per_atom": 3.0, "band_gap_eV": 0.0, "states_at_fermi_level_per_eV_per_atom": 0.43, "unenhanced_sommerfeld_coefficient_mJ_per_K2_per_mol_of_atoms": 1.02, "density_g_per_cm3": 6.0, "volume_Å3_per_atom": 26.71, "magnetic_order": "antiferromagnetic", "kind_of_order_is_decided_in_this_method": true, "net_moment_μB_per_formula_unit": 0.0, "dimensions_of_bonding": 3, "is_polar": true, "nearest_neighbours_Å": {"Mg–Cd": 2.93, "Mg–In": 2.94, "Gd–Cd": 3.21, "La–Cd": 3.31}, "neighbours": {"La": "1 Cd at 3.31 Å, 4 In at 3.34 Å, 6 Mg (2 at 3.48 and 4 at 3.68 Å) and 4 Gd (2 at 3.97 and 2 at 3.98 Å)", "Gd": "1 Cd at 3.21 Å, 4 In (2 at 3.26 and 2 at 3.27 Å), 6 Mg (2 at 3.52, 2 at 3.65 and 2 at 3.70 Å), 2 Gd at 3.93 Å and 2 La at 3.97 and 3.98 Å", "Mg1": "2 Cd at 2.93 Å, 2 In at 3.01 Å, 2 Mg at 3.15 Å, 2 La at 3.48 Å and 4 Gd at 3.70 Å", "Mg2": "2 In at 2.94 and 3.00 Å, 2 Cd at 3.02 Å, 2 Mg at 3.15 and 3.21 Å, 4 Gd (2 at 3.52 and 2 at 3.65 Å) and 2 La at 3.68 Å", "Cd": "6 Mg (2 at 2.93 and 4 at 3.02 Å), 2 Gd at 3.21 Å and 1 La at 3.31 Å", "In": "3 Mg (1 at 2.94, 1 at 3.00 and 1 at 3.01 Å), 4 Gd (2 at 3.26 and 2 at 3.27 Å) and 2 La at 3.34 Å"}, "lowest_mixture_of_other_formulas": [{"formula": "Gd3Mg3CdIn2", "space_group": "P-62m", "share_of_atoms": 0.571, "formation_energy_eV_per_atom": -0.431, "structure_is_from": "OQMD"}, {"formula": "LaMgIn", "space_group": "P-62m", "share_of_atoms": 0.286, "formation_energy_eV_per_atom": -0.542, "structure_is_by_analogy": true}, {"formula": "La2Mg3Cd3", "space_group": "R3m", "share_of_atoms": 0.064, "formation_energy_eV_per_atom": -0.322, "structure_is_from": "Alexandria"}, {"formula": "GdCd", "space_group": "Pm-3m", "share_of_atoms": 0.048, "formation_energy_eV_per_atom": -0.36, "structure_is_from": "the Materials Project"}, {"formula": "GdMg3", "space_group": "Pm-3m", "share_of_atoms": 0.032, "formation_energy_eV_per_atom": -0.118, "structure_is_by_analogy": true}], "energy_above_that_mixture_meV_per_atom": -5}, "structure": {"cell": {"a": 4.733, "b": 13.386, "c": 7.588}, "sites": [["La", "2a", 0, 0, 0], ["Gd", "4d", 0, 0.2123, 0.3661], ["Mg", "2b", 0.5, 0, 0.3358], ["Mg", "4e", 0.5, 0.1199, 0.6937], ["Cd", "2a", 0, 0, 0.5639], ["In", "4e", 0.5, 0.1705, 0.0782]], "relaxed_in": "r²SCAN", "before_relaxation": {"source": "a calculated one from the Open Quantum Materials Database", "space_group": "Amm2", "cell": {"a": 4.726, "b": 13.363, "c": 7.606}, "sites": [["La", "2a", 0, 0, 0], ["Gd", "4d", 0, 0.2118, 0.365], ["Mg", "2b", 0.5, 0, 0.3352], ["Mg", "4e", 0.5, 0.12, 0.6945], ["Cd", "2a", 0, 0, 0.5683], ["In", "4e", 0.5, 0.1698, 0.0772]]}}, "notes_on_the_results": {"notes": ["The formation energy is relative to double hcp La, ferromagnetic hcp Gd, hcp Mg, hcp Cd and tetragonal In.", "The GdMg₃ in the mixture lies 18 meV per atom below a measured form, which is in space group Fm-3m (COD 1523327)."]}, "run_times": {"relaxation_and_ground_state": ["The learned potential PET-OMat, first guess at the structure, which DFT may not use (9 atoms): 6 s on 4 vCPUs (Intel Xeon).", "r²SCAN single point, 3 runs (9 atoms, spin-polarised): from 39 s (45 k-points) to 60 s (192 k-points, light settings) on 4 vCPUs (Intel Xeon), summing to 2.5 min.", "r²SCAN single point, 14 runs (spin-polarised): from 10 s (18 atoms, 72 k-points, light settings) to 78 s (9 atoms, 420 k-points) on 16 vCPUs, summing to 6.0 min.", "r²SCAN relaxation, 2 runs (spin-polarised, 4 steps): 31 s (9 atoms, 150 k-points) and 64 s (18 atoms, 108 k-points) on 16 vCPUs (Intel Xeon).", "r²SCAN single point with band energies (18 atoms, 192 k-points, bands at 117 k-points, spin-polarised): 2.8 min on 16 vCPUs (Intel Xeon).", "Together these used 3.0 vCPU-hours."]}}